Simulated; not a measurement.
{"formula": "Fe2Co", "space_group": "P-3m1", "property": "magnetic ground state among collinear orders", "method": {"name": "r²SCAN", "program": "dft", "known_error": "On metals of V to Ni other than oxides and halides in our tests, it told rightly whether a magnet has a net moment or is an antiferromagnet in 82 of 96, made strong magnets' net moments 14% too large on average, and gave moments to 13 of 22 that have no magnetic order. Its competing phases and elements may have used any of our builds. Put on one zero, their energies agreed within 0.13 meV per atom in nine of ten, but about one magnetic run in fifty ended in another state."}, "notes": ["The moments are spins alone, and a site's is that within a sphere whose radius is about 0.4 of its atom's shortest bond.", "A label such as Fe1 counts that element's sites, in the structure's order.", "Moments that are too large can reverse the polarisation's sign, as they do in iron.", "r²SCAN puts the magnetic metals Cr, Fe and Co too low in energy beside many of their compounds, so one that has been made can seem unstable, most of all where that element is among its competing phases.", "In our tests r²SCAN made most magnetic metals' net moments too large, a few by over half. A weak moment can be several times too large, and even a large one may not be real."], "caution": "Some of these results are doubtful; see the notes after them.", "values": {"magnetic_order": "ferromagnetic", "kind_of_order_is_decided_in_this_method": true, "net_moment_μB_per_formula_unit": 7.3, "magnetisation_T": 2.48, "site_moments_μB": {"Fe1": 2.85, "Fe2": 2.81, "Co": 2.04}, "spin_polarisation_at_fermi_level_percent": -26, "list_of_orders": [{"order": "parallel spins", "energy_meV_per_magnetic_atom": 0}, {"order": "spins opposed in none of the Co–Fe2 pairs at 2.45 Å, none of the Fe2–Fe2 pairs at 2.45 Å and half of the Fe1–Fe1 pairs at 2.46 Å", "energy_meV_per_magnetic_atom": 195}, {"order": "spins opposed in all of the Co–Fe2 pairs at 2.45 Å, all of the Fe2–Fe2 pairs at 2.45 Å and half of the Fe1–Fe1 pairs at 2.46 Å", "energy_meV_per_magnetic_atom": 242}, {"order": "Co opposed to Fe (spins opposed in all of the Co–Fe2 pairs at 2.45 Å, none of the Fe2–Fe2 pairs at 2.45 Å and none of the Fe1–Fe1 pairs at 2.46 Å) (1.0 μB on Co)", "energy_meV_per_magnetic_atom": 381}]}, "measured": ["Measured on Fe2Co (phase not stated): saturation magnetisation 2.43 T (298 K, saturation induction, approximate composition)."], "structure": {"cell": {"a": 4.019, "c": 4.91}, "sites": [["Fe", "2c", 0, 0, 0.2503], ["Fe", "2d", "1/3", "2/3", 0.0804], ["Co", "2d", "1/3", "2/3", 0.5823]], "relaxed_in": "r²SCAN", "starting_structure": "a calculated one from the Alexandria database"}, "ground_state": {"method": "r²SCAN", "program": "dft", "energy_above_hull_meV_per_atom": 55}, "notes_on_the_results": {"notes": ["By their coarse meshes of k-points, the list's energies can be several meV off.", "The polarisation is averaged over about 0.1 eV, and is negative since it favours the minority spin.", "Another structure of this formula, one from Alexandria in space group Cmmm, lies 53 meV per atom below the crystal.", "This is the lowest state found from 33 collinear starts. The list's distances and energies, per Fe or Co atom, are from rougher runs with fewer k-points, on the structure relaxed from parallel spins. With the two compared states relaxed and with the full k-points, the best other state lies 180 meV per Fe or Co atom higher. The list leaves out further states, from +287 up."]}}